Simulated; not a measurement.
{"property": "charge levels of a point defect", "host": "wurtzite AlN", "formula": "AlN", "space_group": "P6_3mc", "defect": "Li on a site of Al", "symbol": "Li_Al", "method": "The defects' values and the gaps are calculated by DFT, and not measured. The main ones are the hybrid HSE06's, with PBE0's and r²SCAN's beside them where those were obtained. The program is the DFT code, a plane-wave PAW code, at 420 eV, with one mean-value k-point in each supercell. In every functional the cell is held at r²SCAN's lattice, and the host's sites and the distances between them are r²SCAN's. At each charge r²SCAN relaxed many starts in the small cell (sites, bonds made or broken, spins and random moves), and the best of those in the main cell. HSE06 then relaxed the best few at the charges that might be stable, with further starts where a carrier might settle on one atom. PBE0, whose gap is wider, relaxed HSE06's lowest states again. Charged cells have Kumagai and Oba's correction (Phys. Rev. B 89, 195205), by our own code, with the static permittivity. Band edges are the perfect crystal's in the same functional, a hybrid's from a coarse mesh plus r²SCAN's change to a fine one, and they aren't shifted to the measured gap. As a check of the size, r²SCAN's lowest structures were relaxed again in the large cell. There is no spin–orbit coupling, dispersion term or vibrational energy. Each run's spin is collinear and fixed. Open shells with no net spin were tried only on dangling bonds in a covalent crystal, or where some moments had turned over by themselves. Holes on separate anions were mostly tried only with parallel spins, so their net spin is undecided.", "known_error": "Against 60 measured levels of pairs, most of them in Si and none a deep one in an oxide, this method's HSE06 missed by 0.09 eV on average and by at most 0.42, so close levels or spins may be in the wrong order, and 14 of the 60 came out metastable or at or beyond a band's edge. Against 18 measured binding energies HSE06 missed by 0.21 eV on average and by at most 0.74, nearly always binding too strongly. Other functionals' values weren't checked against measurements. Levels in wide-gap oxides and nitrides are probably less sure, since they move with the share of exact exchange. The large cell moved about 95% of r²SCAN's levels and bindings by 0.09 eV or less, though it tends to move a layered host's further. Searching 61 defects again, with three times the random moves, found a lower state in HSE06 for 5 of them, by 0.2 to 0.5 eV, and at 7 of 183 stable charges.", "definitions": "Each charge has the lowest sites, shape and spin that were found for it, so a level may join states on unlike sites. Levels are thermodynamic. Stable charges, structures and unlabelled values are HSE06's. A level at or just beyond an edge is of a localised state, and may lie inside the real gap, above all where HSE06's is too narrow. Another functional's values are for the same charges, from its own valence band, and may lie outside its own gap. They're left out where no such state was obtained in it, or its lowest isn't counted. A state isn't counted if a carrier has over 30% of its weight spread on the far half of the atoms, so shallow, hydrogen-like levels are missing, and such a donor or acceptor shows as charged across the gap. Nor is one in which the host breaks down at an extreme charge, by joining its anions with more holes than the parts bring or by further atoms leaving their sites, though most that have a milder charge's shape do count, as do most pairs with v_O at +2. Such states weren't searched in full. A state's energy is its cell's less the perfect cell's, with its electrons exchanged at the valence band's top and no reservoir for its atoms. Its nearest atoms are in Å from its middle. An atom's moment is the spin in its share of the cell, which can be a neighbour's dangling bond's. A small v is a vacancy.", "notes_with_values_in_HSE06_unless_they_name_another_method": ["Some of these results are doubtful; see the notes after them."], "band_gap_eV": {"HSE06": 5.6, "PBE0": 6.32, "r2SCAN": 4.88}, "stable_charges_in_HSE06": [1, 0, -1, -2], "charge_transition_levels": [{"transition": "(+1/0)", "above_valence_band_eV": {"HSE06": 0.48, "PBE0": 0.85, "r2SCAN": 0.08, "r2SCAN_in_the_large_cell": 0.07}, "below_conduction_band_in_HSE06_eV": 5.12}, {"transition": "(0/-1)", "above_valence_band_eV": {"HSE06": 1.1, "PBE0": 1.47, "r2SCAN": 0.63, "r2SCAN_in_the_large_cell": 0.63}, "below_conduction_band_in_HSE06_eV": 4.5}, {"transition": "(-1/-2)", "above_valence_band_eV": {"HSE06": 1.81, "PBE0": 2.18, "r2SCAN": 1.35, "r2SCAN_in_the_large_cell": 1.36}, "below_conduction_band_in_HSE06_eV": 3.79}], "states": [{"method": "HSE06", "charge": 2, "stable_for_fermi_levels_eV": null, "net_spin_μB": 2, "structure": "One Li lies 0.41 Å from a 4-fold site of Al, with 5 N at 2.04 to 2.61 Å. Its largest moments, in μB, are 0.73 on N, 0.73 on N, 0.73 on N, -0.73 on N and 0.15 on Li. With opposed moments it may be a broken-symmetry stand-in, in which case the true spin state and the gaps to other spins may differ.", "energy_eV": {"HSE06": 339.375}, "of_which_Kumagai_Oba_correction_eV": 0.665}, {"method": "HSE06", "charge": 1, "stable_for_fermi_levels_eV": [0.0, 0.48], "net_spin_μB": 3, "structure": "One Li lies on a 4-fold site of Al, with 4 N at 2.01 to 2.10 Å. Its largest moments, in μB, are 0.72 on N, 0.72 on N, 0.72 on N, 0.23 on N and 0.14 on Li.", "energy_eV": {"HSE06": 339.182}, "of_which_Kumagai_Oba_correction_eV": 0.13, "nearest_atoms": ["Li 0.00 0.00 0.00", "N 0.00 0.00 2.01", "N -1.74 -1.01 -0.58", "N 1.74 -1.01 -0.58", "N 0.00 2.01 -0.58"], "next_state_found": {"method": "HSE06", "higher_by_eV": {"HSE06": 0.03}, "net_spin_μB": 1, "structure": "One Li lies on a 4-fold site of Al, with 4 N at 1.97 to 2.11 Å. Its largest moments, in μB, are -0.74 on N, 0.73 on N and 0.73 on N. With opposed moments it may be a broken-symmetry stand-in, in which case the true spin state and the gaps to other spins may differ."}}, {"method": "HSE06", "charge": 0, "stable_for_fermi_levels_eV": [0.48, 1.1], "net_spin_μB": 2, "structure": "One Li lies on a 4-fold site of Al, with 4 N at 1.90 to 2.29 Å. Its largest moments, in μB, are 0.75 on N and 0.72 on N.", "energy_eV": {"HSE06": 339.661}, "of_which_Kumagai_Oba_correction_eV": 0, "nearest_atoms": ["Li 0.00 0.00 0.00", "N -0.12 1.84 -0.42", "N 1.54 -1.03 -0.42", "N -1.85 -1.07 -0.49", "N -0.10 -0.06 2.29"]}, {"method": "HSE06", "charge": -1, "stable_for_fermi_levels_eV": [1.1, 1.81], "net_spin_μB": 1, "structure": "One Li lies on a 4-fold site of Al, with 4 N at 1.95 to 2.37 Å. Its largest moments, in μB, are 0.74 on N.", "energy_eV": {"HSE06": 340.76}, "of_which_Kumagai_Oba_correction_eV": 0.268, "nearest_atoms": ["Li 0.00 0.00 0.00", "N -1.65 -0.96 -0.36", "N 0.00 1.92 -0.36", "N 1.66 -0.96 -0.36", "N 0.00 0.00 2.37"], "next_state_found": {"method": "HSE06", "higher_by_eV": {"HSE06": 0.06}, "net_spin_μB": 1, "structure": "One Li lies on a 4-fold site of Al, with 4 N at 1.95 to 2.34 Å. Its largest moments, in μB, are 0.77 on N."}}, {"method": "HSE06", "charge": -2, "stable_for_fermi_levels_eV": [1.81, 5.6], "net_spin_μB": 0, "structure": "One Li lies on a 4-fold site of Al, with 4 N at 2.02 to 2.06 Å.", "energy_eV": {"HSE06": 342.571}, "of_which_Kumagai_Oba_correction_eV": 0.939, "nearest_atoms": ["Li 0.00 0.00 0.00", "N -1.66 -0.96 -0.63", "N 1.66 -0.96 -0.63", "N 0.00 1.93 -0.63", "N 0.00 0.00 2.06"]}], "search": {"charges_tried": [-4, -3, -2, -1, 0, 1, 2, 3, 4], "r2SCAN_relaxations_in_the_small_cell": 576, "r2SCAN_relaxations_in_the_main_cell": 55, "HSE06_relaxations": 18}, "host_crystal": {"lattice": "relaxed in r²SCAN", "primitive_cell_Å": ["3.1066 0.0000 0.0000", "-1.5533 2.6904 0.0000", "0.0000 0.0000 4.9785"], "atoms_Å": ["Al 0.0000 1.7936 0.0010", "Al 1.5533 0.8968 2.4902", "N 0.0000 1.7936 1.9008", "N 1.5533 0.8968 4.3900"], "static_permittivity_in_r2SCAN_xx_yy_zz": [7.7, 7.7, 9.1], "supercells": {"small": {"atoms": 72, "nearest_image_Å": 9.6}, "main": {"atoms": 160, "nearest_image_Å": 12.4, "matrix": [[-4, 0, 0], [1, -2, 2], [2, 5, 0]], "k_point": [0.188, 0.145, 0.25]}, "large": {"atoms": 320, "nearest_image_Å": 15.9}}}, "notes_on_the_results": {"notes_with_values_in_HSE06_unless_they_name_another_method": ["Li_Al(+1) has another spin within 0.1 eV, so its spin is undecided.", "Li_Al(+3) has a state in which atoms of the host have joined or left their sites to take the further holes, which isn't counted. It would lie under the less positive charges for a Fermi level below 0.23 eV.", "Li_Al(+4) has a state in which atoms of the host have joined or left their sites to take the further holes, which isn't counted. It would lie under the less positive charges for a Fermi level below 0.09 eV."]}, "run_times": ["search of many r²SCAN relaxations, four at a time, in the small cell, 9 runs (72 atoms): 287 to 1,122 s each on 16 vCPUs (AMD EPYC).", "r²SCAN relaxation, in the main cell, 56 runs: 26 to 159 s each on 8 vCPUs (AMD EPYC).", "HSE06 band edges, in the primitive cell (4 atoms): 8 s on 32 vCPUs (AMD EPYC).", "r²SCAN band edges, in the primitive cell, 2 runs (4 atoms): 6 to 10 s each on 32 vCPUs (AMD EPYC).", "HSE06 relaxation, in the main cell, 19 runs: 5 to 17 s each on one H100.", "r²SCAN relaxation, in the large cell: 29 s on 32 vCPUs (AMD EPYC).", "r²SCAN relaxation, in the large cell, 5 runs: 4 to 8 s each on one H100.", "PBE0 relaxation, in the main cell, 6 runs: 4 to 8 s each on one H100.", "PBE0 band edges, in the primitive cell (4 atoms): 9 s on 32 vCPUs (AMD EPYC)."]}